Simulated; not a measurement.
{"title": "H₂O replacing Cl on (*Si)₂(*SiCl)SiCl, with a second H₂O as the proton's relay, on Si(100)-(2×1), with one Cl on each dimer atom", "sort": "exchange of an end group", "process": "chemical etching, by neutral molecules or atoms in a vacuum, with no ions, light or solvent", "equation": "(*Si)₂(*SiCl)SiCl + H₂O(g) + H₂O(g) → (*Si)₂(*SiCl)Si(OH) + HCl(g) + H₂O(g)", "notation": "A star marks an atom that is bound to the rest of the solid, a dot a dangling bond, and (g) one molecule or atom in the gas.", "surface": "Si(100)-(2×1), with one Cl on each dimer atom.", "molecules": ["H₂O, water"], "series": [{"series": "A molecule breaks one of a surface atom's bonds (the etchant: H₂O; the surface: Si(100)-(2×1), with one Cl on each dimer atom; the site: 1; the bond: to Cl; the atom's end groups: Cl; the atom's bonds to the solid: 3)", "what_changes": "the proton's relay", "here": "H₂O"}, {"series": "A molecule breaks one of a surface atom's bonds (the etchant: H₂O; the proton's relay: H₂O; the atom's end groups: Cl; the atom's bonds to the solid: 3; the kind of bond: an end group's)", "what_changes": "the surface and its site", "here": "Si(100)-(2×1), with one Cl on each dimer atom; site 1; (*Si)₂(*SiCl)SiCl; bond to Cl"}, {"series": "A molecule breaks one of a surface atom's bonds (the etchant: H₂O; the proton's relay: H₂O; the surface: Si(100)-(2×1), with one X on each dimer atom; the site: 1; the bond: to X; the atom's end groups: X; the atom's bonds to the solid: 3)", "what_changes": "the halogen X", "here": "Cl"}], "method": {"slab": "The slab was cut from the bulk crystal, with 7 atomic layers and an H-capped back. The lowest 2 layers and their H are held. For this record DFT relaxed all but the 32 held atoms of the slab's 80 (Si₅₆H₁₆Cl₈), in a periodic cell of 10.87 by 10.87 Å at 90° (1.18 nm²) that is 27.5 Å high. The cell's sides and the held atoms' places were set beforehand, with our DFT code, another plane-wave PAW code.", "dft": "Plane-wave PAW DFT in VASP 6.6.1, with a cutoff of 500 eV, a 2×2 mesh of k-points shifted from Γ by 0.5 and 0.5 of a step, Gaussian smearing of 0.01 eV and a dipole correction. Each gas is one molecule in a box, at the same cutoff. The PAW datasets are VASP's Cl_h, H_GW, O_GW_new and Si, whose projectors are applied in real space on slabs. Structures were converged on r²SCAN+rVV10's own forces, to 0.03 eV/Å unless a doubt says otherwise, by our optimiser, in which a learned potential only chooses the next point. Each energy is then a single point from a fresh start, with its total moment held at a whole number. Where a closed shell on a slab had orbitals that polarise easily, or a narrow gap, a start with opposed moments was tried too, and a triplet if that won, if the gap was narrow or, in r²SCAN+rVV10, if one atom had filled and empty levels close together. A molecule with a small gap was tried at other total moments. Other methods began from r²SCAN+rVV10's moments, and on a slab kept an open shell's total. The lowest state is given, and that search can miss a lower one. The values in HSE06-D3(BJ), rev-vdW-DF2 and RPBE are such single points on r²SCAN+rVV10's structures, and not those methods' own minima or saddles. RPBE has no dispersion term, so can put a state that dispersion binds, as it does a large adsorbed molecule, far too high. Short launches in RPBE start each run, seed its spins, and print the charges of r²SCAN+rVV10's orbitals, which they then hold still. Their energies and forces, of which VASP can warn, aren't used. HSE06's exact exchange is on VASP's coarser grid (PRECFOCK = Fast), which by an estimate puts about 1% of such cases off by 0.02 to 0.05 eV, or over 10% of a small value.", "search": "Paths were searched with the potential PET-MAD (PET-MAD-S 1.6, learned from r²SCAN without spin), with D3(BJ) added. From 1 choice of reacting atoms it relaxed 179 poses with the bonds half made, tried to climb from 26 of them to saddles, and drove the bonds from 16 other starts, and found 23 paths, repeats included. 7 of the lowest paths were then tried in DFT. The record gives one that runs downhill from the gas if there is one, and otherwise the lowest, preferring those without side reactions. Each saddle has a negative curvature in DFT, and was followed down on both sides. A lower path, or another reaction altogether, may exist. Any barrier between the gas and the path's start wasn't searched for in DFT. Beside those counts, a second search from 40 new starts, with another learned potential, offered DFT two further paths. The path that is given came from it. The lowest product was also sought by a second search, from new starts.", "clusters": "A value “on a cluster” is the slab's in HSE06-D3(BJ), plus the named method's less HSE06-D3(BJ)'s on H13ClO2Si4, which is cut from each structure around the reacting atoms, with H on its 9 cut bonds. A gas is its own cluster. Those runs are PySCF's, all-electron and scalar-relativistic (X2C), with density fitting and no counterpoise correction. The functionals are in x2c-TZVPPall with added diffuse functions, and the VV10 and rVV10 terms are evaluated on densities that were converged without them. CCSD(T) is on restricted Hartree–Fock orbitals in x2c-TZVPPall, with a frozen core, and without the empty natural orbitals that MP2 and HSE06 hardly fill. MP2 adds those orbitals and the step to x2c-QZVPPall with diffuse functions, without extrapolating. Whatever the cluster leaves out, such as most of a molecule's binding by dispersion, stays the hybrid's. As a test of the cut, the change from r²SCAN+rVV10 to HSE06-D3(BJ) in the barrier differs by 0.08 eV between cluster and slab, or 52% of that value. In six steps of deposition, ωB97M-V's values on a cluster lay a mean 0.07 eV (6%) from its values on the whole slab in our DFT code, mostly binding more, and 0.19 eV (25%) for one adsorption.", "zero_point_terms": "They are harmonic, from the vibrations of 11 atoms at and around the reacting bonds, with all the others held. DFT's are from central differences of 0.03 Å, which soften the turning of an X–H, so that a free H₂'s or HF's reads up to about 200i cm⁻¹. "}, "known_errors": ["Where 17 saddles from the same search were set against experiments, mostly for small molecules on silicon and metals, r²SCAN+rVV10's energy from the gas was off by 0.38 eV on average (70% of their mean size), and too low in 16. Against seven measured activation energies of eliminations from silanes, halodisilanes and germanes in the gas, r²SCAN+rVV10 with zero-point terms was off by 0.18 eV on average (8%), and missed our mark on the changes between like reactions (0.28 eV off, or about 100% of their mean size). On those molecules ωB97M-V (7%) and CCSD(T) (5%) met our marks. The highest step of one atom's removal didn't predict the measured activation energies of eight whole etches of Si and SiO₂, and missed our mark. Three of those, all by halogens or their atoms, had a stage for which no path to a stable product was found, and the other five were off by 0.8 eV on average (about 80%). These checks, and any counts of repeated searches, are from calculations in our DFT code, another code. The quickest 26 of 28 steps that were searched afresh in both codes had the same sort of outcome, though in one a search found only a part of the path. Their r²SCAN+rVV10 barriers and other energies differed by a mean 0.018 eV (under 2%), and by at most 0.05 eV but for two reaction energies (0.13 and 0.28 eV), whose searches probably found different products. The other 2 weren't compared.", "In a random 44 steps with a whole barrier, a harder search from another seed moved that by a mean 0.04 eV (3%), and lowered no highest saddle by over 0.05 eV, but in two it found only a barrier 0.3 or 0.5 eV (5 or 48%) higher. Of eight with a partial or stray path, it lowered one by 1.05 eV (75% of those barriers' mean). Of 11 with no barrier, it gave a saddle in one. ", "Energies are electronic ones, extrapolated to no smearing, with no zero-point, thermal or entropy terms and no spin–orbit coupling. They hold for this slab and coverage, and the slab's size wasn't varied for this case."], "reacting_bonds": {"mechanism_searched": "The reacting Si atom gains OH, and the Cl atom from which it parts gains H. The proton goes by way of a second H₂O, which takes it and gives up one of its own.", "site_and_mechanism": "by a relay", "bonds_to_form": ["Si49–O81", "O84–H82", "Cl73–H85"], "bonds_to_break": ["O81–H82", "O84–H85", "Si49–Cl73"]}, "outcome": "Three saddles were found on the path. The step's largest rise is from the path's end to the products apart.", "values": [{"quantity": "barrier", "definition": "The energy of saddle 3 less that of intermediate 1. It's the path's largest rise from a minimum to a later saddle. Each method takes its own largest such value, among the sound states that it calculated, so in CCSD(T) on a cluster, RPBE and ωB97M-V on a cluster it's from the path's start to saddle 3.", "eV": {"r²SCAN+rVV10": 0.16, "CCSD(T) on a cluster": 0.38, "HSE06-D3(BJ)": 0.29, "rev-vdW-DF2": 0.26, "RPBE": 0.5, "ωB97M-V on a cluster": 0.36}, "agreement": "The slab's 3 methods with dispersion span 0.13 eV, or 81% of r²SCAN+rVV10's value.", "zero_point_term_to_add_eV": {"r²SCAN+rVV10": -0.08}}, {"quantity": "saddle's energy from the gas", "definition": "The energy of saddle 3 less that of the reactants apart. It's negative where the saddle lies below the gas's level.", "eV": {"r²SCAN+rVV10": -0.4, "CCSD(T) on a cluster": 0.0, "HSE06-D3(BJ)": -0.14, "rev-vdW-DF2": -0.26, "RPBE": 0.87, "ωB97M-V on a cluster": -0.08}, "agreement": "The slab's 3 methods with dispersion agree on the sign, and span 0.26 eV, or 65% of r²SCAN+rVV10's value. RPBE, without dispersion, has the opposite sign to r²SCAN+rVV10.", "zero_point_term_to_add_eV": {"r²SCAN+rVV10": 0.08}}, {"quantity": "reverse barrier", "definition": "The energy of saddle 3 less that of the path's end. It's the largest such rise on the way back from the path's end.", "eV": {"r²SCAN+rVV10": 0.34, "CCSD(T) on a cluster": 0.47, "HSE06-D3(BJ)": 0.4, "rev-vdW-DF2": 0.36, "RPBE": 0.98, "ωB97M-V on a cluster": 0.42}, "agreement": "The slab's 3 methods with dispersion span 0.06 eV, or 18% of r²SCAN+rVV10's value.", "zero_point_term_to_add_eV": {"r²SCAN+rVV10": 0.0}}, {"quantity": "largest rise", "definition": "Each method's own largest rise from one state to a later one, between the reactants and the products, among the states that it calculated. In r²SCAN+rVV10 it's from the path's end to the products apart.", "eV": {"r²SCAN+rVV10": 0.85, "CCSD(T) on a cluster": 0.62, "HSE06-D3(BJ)": 0.76, "rev-vdW-DF2": 0.77, "RPBE": 0.87, "ωB97M-V on a cluster": 0.66}, "agreement": "The slab's 3 methods with dispersion span 0.09 eV, or 11% of r²SCAN+rVV10's value.", "zero_point_term_to_add_eV": {"r²SCAN+rVV10": -0.14}}, {"quantity": "adsorption energy", "definition": "The energy of intermediate 1 less that of the reactants apart. It's negative where the gas binds, before it reacts. Only places near the reacting sites were searched.", "eV": {"r²SCAN+rVV10": -0.56, "CCSD(T) on a cluster": -0.25, "HSE06-D3(BJ)": -0.43, "rev-vdW-DF2": -0.52, "RPBE": 0.65, "ωB97M-V on a cluster": -0.4}, "agreement": "The slab's 3 methods with dispersion agree on the sign, and span 0.13 eV, or 23% of r²SCAN+rVV10's value. RPBE, without dispersion, has the opposite sign to r²SCAN+rVV10.", "zero_point_term_to_add_eV": {"r²SCAN+rVV10": 0.16}}, {"quantity": "reaction energy", "definition": "The energy of the products apart less that of the reactants apart. It's negative where the step releases energy. The surface after was relaxed from this path's end, and may not be in its lowest form.", "eV": {"r²SCAN+rVV10": 0.11, "CCSD(T) on a cluster": 0.14, "HSE06-D3(BJ)": 0.22, "rev-vdW-DF2": 0.15, "RPBE": 0.07, "ωB97M-V on a cluster": 0.16}, "agreement": "The slab's 3 methods with dispersion agree on the sign, and span 0.11 eV, or 100% of r²SCAN+rVV10's value. RPBE, without dispersion, has the same sign as r²SCAN+rVV10.", "zero_point_term_to_add_eV": {"r²SCAN+rVV10": -0.06}}, {"quantity": "reaction energy before anything leaves", "definition": "The energy of the path's end less that of the reactants apart.", "eV": {"r²SCAN+rVV10": -0.74, "CCSD(T) on a cluster": -0.47, "HSE06-D3(BJ)": -0.54, "rev-vdW-DF2": -0.62, "RPBE": -0.11, "ωB97M-V on a cluster": -0.51}, "agreement": "The slab's 3 methods with dispersion agree on the sign, and span 0.20 eV, or 27% of r²SCAN+rVV10's value. RPBE, without dispersion, has the same sign as r²SCAN+rVV10.", "zero_point_term_to_add_eV": {"r²SCAN+rVV10": 0.08}}, {"quantity": "desorption energy of what leaves", "definition": "The energy of the products apart less that of the path's end. It includes the surface's relaxation afterwards, and no barrier to it was searched for.", "eV": {"r²SCAN+rVV10": 0.85, "CCSD(T) on a cluster": 0.62, "HSE06-D3(BJ)": 0.76, "rev-vdW-DF2": 0.77, "RPBE": 0.17, "ωB97M-V on a cluster": 0.66}, "agreement": "The slab's 3 methods with dispersion agree on the sign, and span 0.09 eV, or 11% of r²SCAN+rVV10's value. RPBE, without dispersion, has the same sign as r²SCAN+rVV10.", "zero_point_term_to_add_eV": {"r²SCAN+rVV10": -0.14}}], "rate_constants": {"about": "log₁₀ of rates in s⁻¹ over one saddle at one site, by harmonic transition-state theory. Each takes its method's energies, and r²SCAN+rVV10's quantum vibrations of the atoms that the zero-point terms cover, with those under 50 cm⁻¹ raised to that. The spread is that of the methods with dispersion. It isn't the whole error, since tunnelling, other paths, anharmonic motion and the other atoms' entropy are left out. None is given where a barrier is too low for the theory, or from a molecule that the method binds by under 3kT. They haven't been checked against measurements, and aren't rates of growth or etching.", "tables": [{"of": "From intermediate 1 over saddle 3. The molecule can desorb instead, so this doesn't rank gases by how readily they react. The products lie above this saddle, so the whole step can be far slower. In CCSD(T) on a cluster and ωB97M-V on a cluster another of the path's rises is larger, so there the step can be slower than this.", "rates": [{"celsius": 25, "log10_per_second": {"r²SCAN+rVV10": 10.8, "CCSD(T) on a cluster": 9.3, "HSE06-D3(BJ)": 8.7, "rev-vdW-DF2": 9.1, "RPBE": null, "ωB97M-V on a cluster": 8.2}, "spread_in_decades": 2.6}, {"celsius": 250, "log10_per_second": {"r²SCAN+rVV10": 11.4, "CCSD(T) on a cluster": null, "HSE06-D3(BJ)": 10.2, "rev-vdW-DF2": 10.4, "RPBE": null, "ωB97M-V on a cluster": 10.0}}, {"celsius": 600, "log10_per_second": {"r²SCAN+rVV10": 11.8, "CCSD(T) on a cluster": null, "HSE06-D3(BJ)": 11.1, "rev-vdW-DF2": 11.2, "RPBE": null, "ωB97M-V on a cluster": 10.9}}]}, {"of": "Backwards from the path's end over saddle 3. The molecule can desorb instead, so this doesn't rank gases by how readily they react.", "rates": [{"celsius": 25, "log10_per_second": {"r²SCAN+rVV10": 5.5, "CCSD(T) on a cluster": 3.3, "HSE06-D3(BJ)": 4.5, "rev-vdW-DF2": 5.1, "RPBE": null, "ωB97M-V on a cluster": 4.1}, "spread_in_decades": 2.2}, {"celsius": 250, "log10_per_second": {"r²SCAN+rVV10": 7.8, "CCSD(T) on a cluster": 6.5, "HSE06-D3(BJ)": 7.2, "rev-vdW-DF2": 7.6, "RPBE": null, "ωB97M-V on a cluster": 7.0}, "spread_in_decades": 1.3}, {"celsius": 600, "log10_per_second": {"r²SCAN+rVV10": 9.0, "CCSD(T) on a cluster": 8.2, "HSE06-D3(BJ)": 8.7, "rev-vdW-DF2": 8.9, "RPBE": null, "ωB97M-V on a cluster": 8.5}, "spread_in_decades": 0.8}]}]}, "notes": ["Where two minima follow each other on the path, the saddle between them wasn't located. They can differ in conformation or in bonding.", "A separate search over sites and conformers found no product of this equation alone that lies more than 0.05 eV below this path's."], "states": {"about": "All of these are r²SCAN+rVV10's, unless a key names another method. An atom's number is its place in the cell, and a bonded neighbour is any atom within about 1.3 times the sum of the covalent radii, which at a saddle can be a mere contact. Energies count from the surface before the step, with any arriving gas far away. An imaginary wavenumber is from DFT's curvature along a direction that the optimiser's model gave, so its size is roughly a lower limit. Stiff vibrations are the harmonic ones above 1300 cm⁻¹, of the atoms around the reacting bonds alone. A slab's gap and edges are those of the whole thin slab at its k-points, surface states and underside included, so they aren't the material's own. Those points omit Γ, so they can overstate even the slab's gap, and serve only to compare states. Where a molecule has no bound empty level, its LUMO is a state of its box. The dipole is the whole cell's, and is positive where its positive end is on top. Bader's charges are left out where their basins were doubtful, and on a slab with covalent bonds between like atoms, where their signs can mislead. Hirshfeld's are on another scale, and are usually several times smaller. ", "in_order": [{"state": "the surface before the step", "is": "a minimum", "lengths_Å": {"Si49–Cl73": 2.06}, "bonded_neighbours_Å": {"Si49": "Cl73 2.06, Si41 2.35, Si48 2.35, Si52 2.42", "Cl73": "Si49 2.06"}, "hirshfeld_charges_e": {"Si49": 0.1, "Cl73": -0.09}, "gap_eV": {"r²SCAN+rVV10": 1.51, "HSE06-D3(BJ)": 1.95}, "band_edges_from_the_vacuum_eV": {"r²SCAN+rVV10": {"highest_filled": -6.21, "lowest_empty": -4.71}, "HSE06-D3(BJ)": {"highest_filled": -6.55, "lowest_empty": -4.6}}, "dipole_e_Å": -0.65}, {"state": "the first arriving gas", "is": "a molecule of H₂O", "lengths_Å": {"O81–H82": 0.96}, "stiff_vibrations_per_cm": [1629, 3778, 3882], "bonded_neighbours_Å": {"O81": "H82 0.96, H83 0.96", "H82": "O81 0.96"}, "hirshfeld_charges_e": {"O81": -0.31, "H82": 0.15}, "homo_lumo_gap_eV": {"r²SCAN+rVV10": 7.19, "HSE06-D3(BJ)": 7.95}}, {"state": "the second arriving gas", "is": "a molecule of H₂O", "lengths_Å": {"O84–H85": 0.96}, "stiff_vibrations_per_cm": [1629, 3778, 3882], "bonded_neighbours_Å": {"O84": "H85 0.96, H86 0.96", "H85": "O84 0.96"}, "hirshfeld_charges_e": {"O84": -0.31, "H85": 0.15}, "homo_lumo_gap_eV": {"r²SCAN+rVV10": 7.19, "HSE06-D3(BJ)": 7.95}}, {"state": "the path's start", "is": "a minimum", "energy_eV": -0.55, "lengths_Å": {"Si49–O81": 2.96, "O84–H82": 1.78, "Cl73–H85": 2.7, "O81–H82": 0.98, "O84–H85": 0.96, "Si49–Cl73": 2.07}, "stiff_vibrations_per_cm": [1627, 1661, 3378, 3755, 3762, 3849], "bonded_neighbours_Å": {"Si49": "Cl73 2.07, Si41 2.36, Si48 2.37, Si52 2.43", "Cl73": "Si49 2.07", "O81": "H83 0.96, H82 0.98", "H82": "O81 0.98", "O84": "H86 0.96, H85 0.96", "H85": "O84 0.96"}, "hirshfeld_charges_e": {"Si49": 0.12, "Cl73": -0.08, "O81": -0.27, "H82": 0.1, "O84": -0.25, "H85": 0.15}, "gap_eV": {"r²SCAN+rVV10": 1.52, "HSE06-D3(BJ)": 1.97}, "dipole_e_Å": -0.38}, {"state": "saddle 1", "is": "a saddle", "energy_eV": -0.44, "lengths_Å": {"Si49–O81": 2.16, "O84–H82": 1.63, "Cl73–H85": 2.51, "O81–H82": 1.01, "O84–H85": 0.97, "Si49–Cl73": 2.13}, "angles_deg": {"H82–O81–Si49": 116, "Cl73–Si49–O81": 83, "O81–H82–O84": 177, "H85–O84–H82": 104, "O84–H85–Cl73": 119, "Si49–Cl73–H85": 114}, "stiff_vibrations_per_cm": [1608, 1642, 2926, 3625, 3718, 3801], "bonded_neighbours_Å": {"Si49": "Cl73 2.13, O81 2.16, Si48 2.36, Si41 2.41, Si52 2.46", "Cl73": "Si49 2.13", "O81": "H83 0.97, H82 1.01, Si49 2.16", "H82": "O81 1.01", "O84": "H86 0.97, H85 0.97", "H85": "O84 0.97"}, "hirshfeld_charges_e": {"Si49": 0.13, "Cl73": -0.09, "O81": -0.21, "H82": 0.11, "O84": -0.23, "H85": 0.14}, "gap_eV": {"r²SCAN+rVV10": 1.49, "HSE06-D3(BJ)": 1.93}, "dipole_e_Å": -0.38}, {"state": "intermediate 1", "is": "a minimum", "energy_eV": -0.56, "lengths_Å": {"Si49–O81": 1.79, "O84–H82": 1.39, "Cl73–H85": 2.46, "O81–H82": 1.08, "O84–H85": 0.97, "Si49–Cl73": 2.33}, "stiff_vibrations_per_cm": [1608, 1655, 1839, 3374, 3620, 3675], "bonded_neighbours_Å": {"Si49": "O81 1.79, Cl73 2.33, Si48 2.35, Si41 2.36, Si52 2.49", "Cl73": "Si49 2.33", "O81": "H83 0.98, H82 1.08, Si49 1.79", "H82": "O81 1.08", "O84": "H86 0.97, H85 0.97", "H85": "O84 0.97"}, "hirshfeld_charges_e": {"Si49": 0.14, "Cl73": -0.14, "O81": -0.17, "H82": 0.12, "O84": -0.19, "H85": 0.15}, "gap_eV": {"r²SCAN+rVV10": 1.5, "HSE06-D3(BJ)": 1.95}, "dipole_e_Å": -0.26}, {"state": "saddle 2", "is": "a saddle", "energy_eV": -0.49, "lengths_Å": {"Si49–O81": 1.72, "O84–H82": 1.12, "Cl73–H85": 2.09, "O81–H82": 1.32, "O84–H85": 1.0, "Si49–Cl73": 2.81}, "angles_deg": {"H82–O81–Si49": 125, "Cl73–Si49–O81": 75, "O81–H82–O84": 172, "H85–O84–H82": 100, "O84–H85–Cl73": 135, "Si49–Cl73–H85": 93}, "stiff_vibrations_per_cm": [1347, 1474, 1623, 1700, 3178, 3515, 3565], "bonded_neighbours_Å": {"Si49": "O81 1.72, Si41 2.35, Si48 2.35, Si52 2.41", "Cl73": "none", "O81": "H83 0.98, Si49 1.72", "H82": "O84 1.12", "O84": "H86 0.98, H85 1.00, H82 1.12", "H85": "O84 1.00"}, "hirshfeld_charges_e": {"Si49": 0.15, "Cl73": -0.21, "O81": -0.21, "H82": 0.12, "O84": -0.12, "H85": 0.13}, "gap_eV": {"r²SCAN+rVV10": 1.5, "HSE06-D3(BJ)": 1.95}, "dipole_e_Å": -0.27}, {"state": "intermediate 2", "is": "a minimum", "energy_eV": -0.53, "lengths_Å": {"Si49–O81": 1.7, "O84–H82": 1.05, "Cl73–H85": 1.87, "O81–H82": 1.43, "O84–H85": 1.04, "Si49–Cl73": 3.25}}, {"state": "intermediate 3", "is": "a minimum", "energy_eV": -0.44, "lengths_Å": {"Si49–O81": 1.69, "O84–H82": 1.03, "Cl73–H85": 1.88, "O81–H82": 1.57, "O84–H85": 1.05, "Si49–Cl73": 3.38}}, {"state": "saddle 3", "is": "a saddle", "energy_eV": -0.4, "lengths_Å": {"Si49–O81": 1.65, "O84–H82": 0.98, "Cl73–H85": 1.47, "O81–H82": 2.03, "O84–H85": 1.33, "Si49–Cl73": 3.65}, "angles_deg": {"H82–O81–Si49": 125, "Cl73–Si49–O81": 52, "O81–H82–O84": 128, "H85–O84–H82": 104, "O84–H85–Cl73": 170, "Si49–Cl73–H85": 78}, "stiff_vibrations_per_cm": [1332, 1589, 3414, 3569, 3674], "bonded_neighbours_Å": {"Si49": "O81 1.65, Si48 2.36, Si41 2.37, Si52 2.39", "Cl73": "H85 1.47", "O81": "H83 0.98, Si49 1.65", "H82": "O84 0.98", "O84": "H86 0.97, H82 0.98", "H85": "Cl73 1.47"}, "hirshfeld_charges_e": {"Si49": 0.16, "Cl73": -0.15, "O81": -0.28, "H82": 0.14, "O84": -0.17, "H85": 0.07}, "gap_eV": {"r²SCAN+rVV10": 1.52, "HSE06-D3(BJ)": 1.96}, "dipole_e_Å": -0.59}, {"state": "the path's end", "is": "a minimum", "energy_eV": -0.74, "lengths_Å": {"Si49–O81": 1.64, "O84–H82": 0.97, "Cl73–H85": 1.36, "O81–H82": 2.18, "O84–H85": 1.55, "Si49–Cl73": 4.55}, "stiff_vibrations_per_cm": [1630, 1945, 3480, 3657, 3772], "bonded_neighbours_Å": {"Si49": "O81 1.64, Si48 2.35, Si41 2.37, Si52 2.43", "Cl73": "H85 1.36", "O81": "H83 0.98, Si49 1.64", "H82": "O84 0.97", "O84": "H86 0.97, H82 0.97", "H85": "Cl73 1.36"}, "hirshfeld_charges_e": {"Si49": 0.17, "Cl73": -0.15, "O81": -0.28, "H82": 0.13, "O84": -0.22, "H85": 0.07}, "gap_eV": {"r²SCAN+rVV10": 1.5, "HSE06-D3(BJ)": 1.95}, "dipole_e_Å": -0.83}, {"state": "the surface after the step", "is": "a minimum", "lengths_Å": {"Si49–O81": 1.64}, "stiff_vibrations_per_cm": [3782], "bonded_neighbours_Å": {"Si49": "O81 1.64, Si48 2.36, Si41 2.36, Si52 2.43", "O81": "H83 0.96, Si49 1.64"}, "hirshfeld_charges_e": {"Si49": 0.17, "O81": -0.29}, "gap_eV": {"r²SCAN+rVV10": 1.5, "HSE06-D3(BJ)": 1.95}, "band_edges_from_the_vacuum_eV": {"r²SCAN+rVV10": {"highest_filled": -6.08, "lowest_empty": -4.58}, "HSE06-D3(BJ)": {"highest_filled": -6.42, "lowest_empty": -4.47}}, "dipole_e_Å": -0.56}, {"state": "the first leaving gas", "is": "a molecule of HCl", "lengths_Å": {"Cl73–H85": 1.28}, "stiff_vibrations_per_cm": [2972], "bonded_neighbours_Å": {"Cl73": "H85 1.28", "H85": "Cl73 1.28"}, "hirshfeld_charges_e": {"Cl73": -0.11, "H85": 0.11}, "homo_lumo_gap_eV": {"r²SCAN+rVV10": 7.8, "HSE06-D3(BJ)": 8.31}}, {"state": "the second leaving gas", "is": "a molecule of H₂O", "lengths_Å": {"O84–H82": 0.96}, "stiff_vibrations_per_cm": [1635, 3784, 3887], "bonded_neighbours_Å": {"H82": "O84 0.96", "O84": "H82 0.96, H86 0.96"}, "hirshfeld_charges_e": {"H82": 0.15, "O84": -0.31}, "homo_lumo_gap_eV": {"r²SCAN+rVV10": 7.19, "HSE06-D3(BJ)": 7.96}}]}, "structures": {"about": "Positions in Å of the reacting groups and the atoms that hold them, with the vacuum along +z. The minima and saddles are r²SCAN+rVV10's. The slab is periodic in its plane, so two bonded atoms may be printed a cell apart.", "the path's start": "Si41 4.15 6.72 13.70; Si48 1.43 4.01 13.79; Si49 3.24 4.96 14.97; Si52 4.96 3.25 14.95; Cl73 2.76 5.87 16.77; O81 2.62 2.80 16.90; H82 2.18 3.21 17.68; H83 3.32 2.25 17.28; O84 1.50 3.92 19.16; H85 1.58 4.87 18.98; H86 0.56 3.74 19.11", "saddle 1": "Si41 4.13 6.65 13.71; Si48 1.40 4.03 13.79; Si49 3.15 4.94 15.09; Si52 4.95 3.28 14.93; Cl73 2.60 6.48 16.46; O81 2.56 3.65 16.73; H82 1.95 4.07 17.41; H83 3.31 3.26 17.21; O84 0.94 4.80 18.47; H85 0.97 5.73 18.21; H86 0.04 4.51 18.24", "saddle 2": "Si41 4.14 6.70 13.76; Si48 1.44 4.03 13.74; Si49 3.25 4.89 14.97; Si52 4.95 3.19 14.84; Cl73 1.99 7.29 15.70; O81 3.03 4.79 16.67; H82 1.93 5.12 17.32; H83 3.63 4.15 17.10; O84 0.99 5.52 17.76; H85 0.92 6.39 17.26; H86 0.26 4.95 17.47", "saddle 3": "Si41 4.13 6.71 13.81; Si48 1.44 4.02 13.71; Si49 3.27 4.82 14.96; Si52 4.99 3.16 14.87; Cl73 2.40 7.80 16.89; O81 2.96 4.95 16.58; H82 1.11 5.04 17.42; H83 3.12 5.85 16.92; O84 0.66 5.82 17.78; H85 1.39 6.84 17.35; H86 -0.25 5.83 17.43", "the path's end": "Si41 4.13 6.72 13.74; Si48 1.43 4.01 13.71; Si49 3.18 4.95 14.98; Si52 4.91 3.24 14.95; Cl73 2.93 7.00 19.04; O81 2.60 5.28 16.48; H82 0.89 4.97 17.81; H83 3.04 5.87 17.11; O84 0.55 5.40 18.62; H85 1.76 6.31 18.95; H86 -0.20 5.92 18.32"}, "run_times": ["search for the step's paths with the learned potential PET-MAD and D3(BJ) (86 atoms): 4,134 s on 16 vCPUs (AMD EPYC).", "starts for a second search with the learned potential PET-MAD and D3(BJ) (86 atoms): 192 s on 8 vCPUs (AMD EPYC).", "searches for saddles and their ends with a learned potential, and not DFT (86 atoms): 111 s on one shared H100.", "single points on a second search's paths with the learned potential PET-MAD and D3(BJ) (86 atoms): 81 s on 4 vCPUs (Intel Xeon).", "search for the lowest product with the learned potential PET-MAD and D3(BJ), 2 runs (83 to 86 atoms): 171 to 207 s each on 16 vCPUs (AMD EPYC).", "first guesses at the step's saddles with the learned potential PET-MAD and D3(BJ) (83 atoms): 251 s on 16 vCPUs (AMD EPYC).", "relaxations with a learned potential, and not DFT (81 atoms): 22 s on one shared H100.", "checks of the proposed structures with the learned potential PET-MAD and D3(BJ) (83 atoms): 17 s on 8 vCPUs (Intel Xeon).", "single points of a molecule or a capped cluster in HSE06-D3(BJ), ωB97M-V, r²SCAN+rVV10, in a triple-zeta basis, in PySCF, 11 runs (2 to 20 atoms): 8 to 158 s each on 8 vCPUs (AMD EPYC).", "CCSD(T) of a molecule or a capped cluster in a triple-zeta basis, with MP2 in a quadruple-zeta one, in PySCF, 5 runs (2 to 15 atoms): 5 to 149 s each on 8 vCPUs (AMD EPYC).", "CCSD(T) of a molecule or a capped cluster in a triple-zeta basis, with MP2 in a quadruple-zeta one, in PySCF, 6 runs (20 atoms): 300 to 425 s each on 16 vCPUs (AMD EPYC, Intel Xeon)."]}